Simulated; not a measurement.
{"formula": "Y7RuI12", "space_group": "R-3", "property": "Mössbauer parameters", "of": {"nucleus": "99Ru"}, "method": {"name": "r²SCAN+rVV10", "program": "dft", "known_error": "In our tests its isomer shifts missed 11 measured ones by 0.06 mm/s on average, of a range of 1.9."}, "notes": ["The parameters are for atoms at rest. Velocities are for the γ ray of 89.4 keV. The coupling is eQVzz, for the excited level's tabulated quadrupole moment Q of +231 mb (Stone, IAEA, INDC(NDS)-0833, 2021).", "The hyperfine field rests on the calculated magnetic order, leaves out its orbital and dipolar parts, which can be as large, and isn't given as a value. In our tests on two oxides, with parallel spins, it was 0.9 and 2.9 times the measured one.", "The isomer shift is against Ru metal, from the density at the nucleus by a straight line that is fitted to the measured shifts of 11 sites. Four of those are complex ions, which we calculated in salts of our own choice. We haven't compared this nucleus's calculated couplings with measured ones.", "Spin–orbit coupling is left out, which can move the gradients at and beside I. In our tests it moved some heavy elements' by next to nothing, and Bi's in Bi₂Se₃ by over half.", "The gradients are those of the magnetic state, whose order, uneven filling of the orbitals or slight distortion can give a site a gradient or an asymmetry that the structure's symmetry forbids.", "The remaining notes are on the crystal's structure and ground state.", "Without a U, r²SCAN+rVV10 can turn an insulating oxide or halide with moments into a metal.", "r²SCAN+rVV10 can give a metal moments that are too large, or that the real one lacks, and can choose the wrong order."], "caution": "The crystal's structure or ground state is in some doubt; see the notes after the results.", "values": {"sites": {"Ru": {"isomer_shift_mm_per_s": 0.51, "quadrupole_coupling_mm_per_s": 1.04, "Vzz_1e21_V_per_m2": 13.4, "asymmetry": 0, "Vzz_axis": "along c", "contact_hyperfine_field_T": null}}}, "structure": {"cell": {"a": 15.468, "c": 10.7}, "sites": [["Y", "3a", 0, 0, 0], ["Y", "18f", 0.0449, 0.1608, 0.3613], ["Ru", "3b", 0, 0, 0.5], ["I", "18f", 0.0152, 0.5867, 0.1614], ["I", "18f", 0.0506, 0.1803, 0.8381]], "relaxed_in": "r²SCAN+rVV10", "starting_structure": "a calculated one from the Materials Cloud three-dimensional crystals database, as copied in the data set Massive Atomic Diversity"}, "ground_state": {"method": "r²SCAN+rVV10", "program": "dft", "energy_above_hull_meV_per_atom": 0, "magnetic_order": "ferromagnetic", "kind_of_order_is_decided_in_this_method": false}, "notes_on_the_results": {"notes": ["At Ru the calculation gives a contact hyperfine field of −6.9 T, counted as positive along the crystal's net spin moment.", "By Löwdin's projections, Ru's d orbitals hold 7.38 electrons, and dxy + dx²−y² − (dxz + dyz)/2 − dz² is −0.03, with z along the axis of Vzz. These counts move charge from anions to cations, so they compare only between sites with like neighbours, and to about 0.03 electron. A positive imbalance makes Vzz more positive, but uneven p orbitals, which aren't counted, often outweigh it.", "The remaining notes are on the crystal's structure and ground state.", "The magnetic order is undecided, since a rougher run with opposed spins, which are slight within the atomic spheres, ended near or below parallel spins and wasn't followed up."]}, "run_times": {"this_property": ["r²SCAN+rVV10 single point with electric field gradients, 2 runs (20 atoms, spin-polarised): 69 s (5×5×5 k-mesh) and 3.1 min (7×7×7 k-mesh) on 16 vCPUs (AMD EPYC).", "r²SCAN+rVV10 single point (20 atoms, 5×5×5 k-mesh, spin-polarised): 1.8 min on 16 vCPUs (AMD EPYC).", "Together these used 96 vCPU-minutes."]}}